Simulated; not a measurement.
{"formula": "Ti2IrS6", "space_group": "C2/m", "property": "optical response and colour of a metal", "method": {"name": "r²SCAN+rVV10", "program": "dft", "known_error": "In our tests on 21 metals, its reflectance near 633 nm missed the measured one by 4 percentage points in the median, but by 19 to 28 in copper, TiN and AuAl₂, and in an earlier test by 38 in VN."}, "notes": ["The spectrum is that of independent particles, without local fields or spin–orbit coupling. The free electrons' damping isn't calculated, but taken as 0.1 eV. The transitions between bands are smeared by 0.1 eV, and their lifetimes, which would smooth peaks and dips, are left out.", "A reflectance is a flat surface's at normal incidence, and the colour is that of its mirror reflection in daylight. They and ε are means over polarisations. The film is free-standing and has that mean ε, and the sunlight is AM1.5G. The sphere is far smaller than the wavelength, and a value for a range is a mean over photon energy. The dip is the lowest clear local minimum from 390 to 750 nm, and its place is only rough.", "The lowest plasmon is taken as the first energy at which ε₁ rises through zero with an ε₂ under 2, or under 5 if that zero is sharp. The strongest peak of energy loss can lie far higher. Over 8 eV ε₁ often grazes zero, so the plasmon can be many eV wide, and another zero could have counted. Its energy hasn't been tested against measurement."], "caution": "Some of these results are doubtful; see the notes after them.", "values": {"unscreened_plasma_energy_of_free_electrons_eV": 1.86, "least_unscreened_plasma_energy_over_polarisations_eV": 0.24, "polarisation_of_plasmon_and_onset": "in the direction in which the crystal conducts best", "lowest_plasmon_eV": 21.51, "interband_onset_eV": null, "reflectance_percent": {"450 nm": 35, "550 nm": 34, "633 nm": 35, "650 nm": 34}, "permittivity_at_633_nm": {"ε1": 11, "ε2": 7.5}, "dip_in_reflectance": {"wavelength_nm": 400, "reflectance_percent": 32}, "interband_ε2": {"0.5 eV": 11, "0.75 eV": 21, "1 eV": 9.5, "1.25 eV": 9.5, "1.5 eV": 5.4, "2 eV": 8.2, "3 eV": 8.4, "5 eV": 9.5}, "colour_CIELAB": {"L*": 66, "a*": 1, "b*": 0, "C*": 1}, "sunlight_absorbed_by_an_opaque_piece_percent": 64, "daylight_through_a_10_nm_film_percent": 42, "width_of_hyperbolic_range_eV": 0.21, "absorption_of_a_small_sphere_in_water_um2_per_um3": {"400 to 700 nm": 10, "700 to 1350 nm": 5.4}, "mean_interband_ε2_from_800_to_2500_nm": 12}, "structure": {"cell": {"a": 15.23, "b": 3.422, "c": 6.989, "beta": 110.09}, "sites": [["Ti", "4i", 0.3415, 0, 0.685], ["Ir", "2a", 0, 0, 0], ["S", "4i", 0.1663, 0, 0.0807], ["S", "4i", 0.1679, 0, 0.568], ["S", "4i", 0.5038, 0, 0.7647]], "relaxed_in": "r²SCAN+rVV10", "starting_structure": "a calculated one from the Alexandria database"}, "ground_state": {"method": "r²SCAN+rVV10", "program": "dft", "energy_above_hull_meV_per_atom": 71, "magnetic_order": "none"}, "notes_on_the_results": {"notes": ["The free electrons' plasma energy is 1.86 eV (3.1 along b, 0.7 at 54° from c and 0.2 at 34° from a). The plasmon is given for light polarised in the direction in which the crystal conducts best. That polarisation's ε₁ first rises through zero at 0.80 eV, but with an ε₂ of 9.5 that is too damped to count as a plasmon. The lowest zero that is sharp, or has little loss, is the plasmon at 21.51 eV.", "Up to 8 eV, the mean ε₂ of the transitions between bands has local peaks of 21 at 0.8 eV and 11 at 4.1 eV. For light polarised in the direction in which the crystal conducts best, the ε₂ of the transitions between bands is already over 1 at 0.3 eV, the lowest energy that is looked at, so no onset is given. A clear window, in which it stays under 1 just above the plasmon, is looked for only where the plasmon lies under 5 eV.", "At 633 nm, by axis, ε is 10 + 7.3i along b, 11 + 4.0i at 5° from a and 12 + 11i nearly perpendicular to the ab plane. Depending on the polarisation, the reflectance runs from 30 to 41%, a contrast of 11 points.", "Between 0.5 and 5 eV, a small sphere of it in water absorbs with its most prominent peak at 1.48 eV, where its cross-section for each volume is 7.7 μm² per μm³ and ε is 0.78 + 7.7i for the polarisation that absorbs most. By 5 eV that cross-section has risen further, to 45. The sphere's plasmon needs ε₁ near −3.5 and a small ε₂.", "From 0.3 eV, the lowest energy that is looked at, to 0.51 eV the crystal is hyperbolic: ε₁ is negative for one polarisation and positive for another, and in both larger in size than ε₂. The loss matters least at 0.31 eV, where ε is −70 + 32i along b and 31 + 3.4i at 51° from c. Its upper end is set by the negative ε₁, and just beyond it ε is −12 + 14i along b.", "Local fields would change ε most for light polarised perpendicular to its layers. Its free electrons move almost only along one direction. Such a metal often opens a gap by a Peierls distortion, which needs a larger cell or less symmetry than the relaxation allows."]}, "run_times": {"this_property": ["r²SCAN+rVV10 single point with independent-particle optics (9 atoms, 405 k-points, 104 bands, k·p interpolation between the k-points): 44 s on 16 vCPUs (AMD EPYC)."]}}